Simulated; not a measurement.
{"formula": "CaLaAlO4", "space_group": "I4mm", "property": "piezoelectric response", "method": {"name": "r²SCAN, from the Berry phases and stresses of strained cells, the Born charges and the vibrations at Γ, at 0 K", "program": "dft", "known_error": "In our tests of r²SCAN on three crystals like wurtzite, d₃₃ was 2 to 20% from the measured one, and a soft crystal's coefficients, or those whose electrons' and atoms' parts largely cancel, can be much further off."}, "notes": ["The coefficients are the independent ones of one domain, in Voigt's notation, with x along a and y in the plane of a and b. e is for a held strain, and d for a free crystal. Both change sign in the inverted crystal.", "The remaining notes are on the crystal's structure and ground state.", "The gap in r²SCAN is typically 20 to 30% too narrow, by our tests."], "values": {"largest_longitudinal_e_C_per_m2": 2.41, "largest_longitudinal_d_pC_per_N": 19.4, "largest_shear_d_pC_per_N": 20.3, "size_of_hydrostatic_d_pC_per_N": 3.9, "largest_longitudinal_g_mV_m_per_N": 89.1, "largest_thickness_coupling_k2_percent": 13.3, "largest_shear_thickness_coupling_k2_percent": 10.0, "largest_clamped_film_e31f_C_per_m2": 1.79, "largest_harvesting_figure_GPa": 16.9, "e_C_per_m2": {"e15": -0.32, "e31": 0.4, "e33": -2.41}, "d_pC_per_N": {"d15": -3.1, "d31": 7.7, "d33": -19.4}, "elastic_constants_GPa": {"C11": 284, "C12": 99.0, "C13": 132, "C33": 230, "C44": 103, "C66": 120}}, "structure": {"cell": {"a": 3.701, "c": 12.346}, "sites": [["Ca", "2a", 0, 0, 0], ["La", "2a", 0, 0, 0.2844], ["Al", "2a", 0, 0, 0.6285], ["O", "2a", 0, 0, 0.4765], ["O", "2a", 0, 0, 0.8103], ["O", "4b", 0, 0.5, 0.1407]], "relaxed_in": "r²SCAN", "starting_structure": "a calculated one, made by putting other elements into a structure from the Materials Project or the Crystallography Open Database and relaxing it with the learned potential PET-OMat"}, "ground_state": {"method": "r²SCAN", "program": "dft", "energy_above_hull_meV_per_atom": 29, "magnetic_order": "none"}, "notes_on_the_results": {"notes": ["The longitudinal e is largest in size along c, at −2.41 C/m². Of that, −0.14 comes from the electrons with the atoms held, and −2.27 from the atoms' shifts, to which the vibration at 273 cm⁻¹ (48% O, 41% Ca and 10% Al, by kinetic energy) gives −1.53.", "A plate's most nearly longitudinal thickness vibration has a coupling k² of up to 13.3%, with the plate's normal along c. Along it, the static permittivity with the cell held is 18.6, and the stiffness against stretching is 230 GPa. A shear thickness vibration's k² is up to 10.0%, with the normal along (x, y, z) = (0.58, 0.00, 0.82). Its motion is along (x, y, z) = (0.77, 0.00, −0.64), with an e of 1.13 C/m² in size and a stiffness at zero field of 64.3 GPa. The static permittivity along that normal is 20.0.", "In a film that its substrate holds in the plane, the transverse coefficient e₃₁,f, which is the charge on its faces for a stretch in the plane, is up to 1.79 C/m² in size, with the film's normal along (x, y, z) = (0.15, 0.15, 0.98). With that normal, e₃₁,f is +1.79 C/m² for a stretch along (x, y, z) = (0.71, −0.71, 0.00), against +1.61 for one across that. Of the +1.79, +0.12 comes from the electrons with the atoms held, and +1.67 from the atoms' shifts, to which the vibration at 273 cm⁻¹ (48% O, 41% Ca and 10% Al, by kinetic energy) gives +1.45. The harvesting figure e₃₁,f²/ε is up to 16.9 GPa, with the normal along c, where the film's relative permittivity is 21.4.", "In size, the largest longitudinal d is 19.4 pC/N, along c. The largest voltage coefficient g of a plate with electrodes on its faces, which is d over the free crystal's permittivity, both along its normal, is 89.1 mV m/N, along c. The largest shear coefficient of any cut is 20.3 pC/N in size, with the field along any direction 37° from c, and the shear in a plane that contains the field. The hydrostatic coefficient, which is the polarisation that an equal pressure on all sides gives, is 3.9 pC/N in size. For a field along the polar axis, in whichever sense gives the larger result, the least of the three principal strain coefficients is −7.7 pC/N."]}, "run_times": {"this_property": ["r²SCAN DFPT Γ-point phonons, permittivity and Born charges with their ground state (7 atoms, 100 k-points, further k-points of its own for the field's response): 18 s on 4 vCPUs (AMD EPYC 9R45).", "r²SCAN single point with Berry-phase polarisation, 5 runs (7 atoms, 7×7×7 k-mesh): 11 to 19 s each on 4 vCPUs (Intel Xeon), summing to 75 s.", "Together these used 6.2 vCPU-minutes."]}}